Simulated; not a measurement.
{"material": "amorphous SiO₂/largely crystalline HfO₂ with an oxide layer of Te", "family": "dipole layers between amorphous silica and largely crystalline hafnia", "design": {"dopant": "Te", "codopant": null, "share": 50}, "added_cations_1e14_per_cm2": {"Te": 7.26}, "method": "Learned potentials made this structure. NEP89 quenched the two films, and PET-MAD relaxed them, and then, with every mass set to 25 u, melted the middle of the stack at 5000 K, held it at 3200 K for 4.5 ps, cooled it to 1400 K in 9 ps and then to 100 K, and relaxed it. r²SCAN at 500 eV (PAW, Γ point, dipole correction) then relaxed it for up to 12 steps, towards 0.12 eV/Å. Atoms tagged 0 stayed where the potentials put them, and those tagged 2 moved as one body. The undoped stacks' and crystalline oxides' values were calculated beforehand in the DFT code, with the same PAW files. A threshold shift is the vacuum step of a blank, which is the same stack with a layer of HfO₂, less this stack's.", "check_against_measurements": "This method missed its check: for six elements, differences between mean shifts were 0.32 V off, where 0.25 was allowed and predicting no change gives 0.44. That supports a large change's direction, and not its size. The other quantities are unchecked. No measured shift was compared for Te.", "limits": "There is no silicon channel, gate metal or fixed charge, and the layer was put at the interface by hand. The potentials have no explicit long-range electrostatics. PET-MAD's energies favour large dipoles more than r²SCAN's do, so it probably exaggerates differences between layers. The slab's free faces can set its gap. The melt's height is fixed by an assumed volume for each oxide, which the added thickness mostly repeats.", "note": "This is one small glass. Its step scatters from glass to glass by 0.6 to 1.2 V, depending on the layer, so only the mean of many is a prediction. A state's shares are as the DFT code divides it among the atoms, and another division would give other shares.", "zero_of_the_shifts": "The blank only adds HfO₂ to HfO₂, which should shift nothing, yet its vacuum step lies 0.26 ± 0.05 V from that of the stack with no layer, for an unknown cause. So the zero of these shifts is unsure by about that much, and those from the blank were mostly more negative than the measured ones.", "threshold_shift_of_all_cells_V": {"mean": -0.907, "standard_error": 0.072, "cells": 128, "mean_from_the_stack_with_no_layer": -0.642}, "r2SCAN": {"vacuum_step_hafnia_less_silica_eV": -0.219, "slab_gap_eV": 2.602, "highest_filled_state_shares": {"O": 0.76, "Si": 0.01, "Hf": 0.04, "Te": 0.19}, "lowest_empty_state_shares": {"O": 0.44, "Si": 0.03, "Hf": 0.0, "Te": 0.53}, "threshold_shift_V": -0.788, "largest_force_left_eV_per_angstrom": 0.093, "dopants": {"Te": {"effective_coordination_number": 3.56, "oxygen_bond_angstrom": 1.958, "share_of_its_oxygens_on_Si": 0.28, "share_of_its_oxygens_on_Hf": 0.52}}, "Si_O_Si_bridges": 44, "oxygens_on_one_Si": 8, "O_O_bonds": 0}, "structure_from_the_learned_potentials": {"cell_angstrom": [10.5, 10.5, 30.0], "elements": "O Si O Si O O O O O O Si O Si O O O O Si O Si O O O Si O O Si O O O O Si Si Si O O Si O Si O O O O O O O Si Si Si O Si O Si Si O Si O O O O Si O Si Si O O O O O O Si O O Hf O O Hf Hf Hf Hf O Hf O O Hf O Hf Hf Hf Hf O Hf O O O Hf O O Hf Hf O O O O O O O O O O O Hf Hf O O O O O Hf O Hf Hf O Hf Hf O O O Hf O O O O O O O Hf O O O O O O O O O O Te Te O O O O Te Te O O Te O Te O O Te O Te O O O", "tags": "011100111010010010100100011001100000111000110001110100000111101111111011211212222112122221111221122112222122121211212221211211122221121111121211111111111111111111111111", "positions_angstrom": [[3.092, 1.121, 7.592], [0.743, 3.082, 16.309], [5.237, 6.079, 9.933], [6.75, 9.394, 11.112], [2.183, 6.984, 5.8], [3.866, 6.94, 7.841], [1.81, 2.267, 9.545], [10.266, 7.491, 10.427], [2.342, 1.02, 11.838], [9.058, 6.115, 8.51], [1.702, 10.167, 11.187], [5.565, 9.463, 7.433], [1.804, 0.98, 8.557], [0.361, 4.983, 9.981], [3.583, 2.873, 5.778], [0.832, 9.074, 6.439], [6.578, 1.832, 9.622], [8.568, 6.41, 6.999], [1.94, 10.196, 9.566], [7.041, 9.083, 7.995], [3.903, 4.361, 8.074], [1.614, 8.988, 17.266], [1.005, 6.893, 8.112], [4.42, 4.039, 6.56], [9.868, 6.897, 6.11], [6.333, 7.936, 11.693], [9.028, 2.676, 14.128], [9.535, 0.22, 5.431], [8.294, 2.97, 8.06], [8.53, 3.891, 13.064], [5.624, 0.074, 11.296], [8.001, 0.454, 5.964], [0.483, 0.132, 6.166], [3.167, 1.306, 5.986], [6.786, 10.088, 5.226], [8.024, 4.979, 6.376], [1.654, 5.044, 10.972], [6.395, 2.605, 12.118], [5.682, 1.672, 10.961], [7.524, 7.674, 7.241], [7.779, 2.079, 5.785], [0.487, 0.898, 7.612], [7.076, 9.04, 9.575], [5.502, 6.526, 18.908], [7.997, 10.326, 7.493], [5.934, 3.531, 6.767], [3.774, 6.914, 6.196], [8.036, 2.562, 9.595], [2.657, 2.314, 10.934], [2.497, 8.881, 11.783], [7.532, 3.424, 6.709], [4.15, 6.707, 12.312], [3.947, 5.738, 8.948], [5.308, 9.598, 5.836], [4.627, 8.132, 5.485], [0.841, 7.464, 6.588], [4.285, 0.281, 5.419], [9.054, 1.575, 10.407], [6.575, 4.838, 17.185], [2.675, 9.95, 19.219], [9.268, 0.593, 11.712], [4.343, 5.45, 5.732], [10.452, 6.375, 9.229], [5.54, 6.519, 11.491], [4.242, 2.318, 10.669], [1.169, 5.964, 12.24], [2.174, 3.681, 11.635], [2.758, 5.73, 10.034], [9.334, 1.418, 13.11], [1.712, 0.873, 5.354], [7.322, 3.958, 11.967], [8.088, 9.972, 11.81], [3.751, 3.089, 22.768], [6.377, 8.66, 18.935], [10.399, 8.294, 20.805], [8.951, 8.335, 24.722], [1.411, 8.41, 19.394], [10.248, 3.084, 24.35], [2.337, 8.336, 23.25], [5.0, 3.084, 24.352], [6.472, 10.084, 22.96], [4.849, 6.38, 16.888], [10.468, 10.015, 18.963], [9.0, 6.584, 22.764], [9.134, 9.99, 20.601], [8.951, 1.337, 24.722], [10.248, 6.584, 24.35], [10.249, 10.083, 24.351], [7.585, 1.334, 23.247], [1.323, 4.856, 19.156], [5.105, 4.85, 20.802], [3.886, 3.098, 20.649], [7.867, 2.484, 15.22], [9.0, 10.083, 22.765], [3.702, 8.337, 24.726], [6.58, 4.71, 19.384], [10.296, 1.236, 20.748], [3.702, 4.841, 24.726], [2.336, 4.838, 23.251], [3.994, 6.614, 20.61], [3.25, 7.361, 16.001], [0.892, 4.835, 24.772], [3.702, 1.338, 24.725], [8.952, 4.836, 24.723], [1.223, 6.586, 22.961], [5.09, 8.391, 20.557], [9.002, 3.085, 22.764], [6.145, 8.334, 24.77], [0.424, 1.671, 17.115], [6.473, 3.084, 22.962], [10.401, 5.007, 20.667], [4.999, 10.084, 24.351], [3.974, 10.184, 20.659], [7.816, 8.269, 20.935], [6.144, 1.334, 24.773], [7.742, 10.238, 19.151], [1.222, 3.085, 22.963], [1.223, 10.086, 22.962], [7.586, 4.834, 23.247], [7.872, 1.338, 21.172], [2.335, 1.336, 23.251], [9.196, 6.626, 20.672], [0.2, 3.091, 19.313], [7.585, 8.335, 23.247], [6.568, 1.404, 19.598], [2.574, 4.798, 21.03], [5.321, 3.018, 19.007], [3.751, 10.086, 22.767], [4.999, 6.584, 24.35], [6.472, 6.584, 22.96], [3.751, 6.587, 22.766], [2.693, 3.248, 18.922], [2.563, 6.639, 19.128], [0.894, 8.335, 24.774], [5.24, 8.448, 17.135], [5.163, 1.417, 21.02], [9.235, 3.139, 20.689], [3.726, 4.78, 17.214], [7.83, 4.817, 21.142], [0.894, 1.334, 24.774], [2.607, 8.288, 21.14], [6.144, 4.833, 24.772], [10.484, 6.817, 18.654], [2.648, 1.405, 21.105], [5.138, 3.045, 15.54], [6.472, 5.335, 12.142], [5.524, 5.918, 15.109], [9.902, 6.848, 12.241], [0.289, 9.371, 15.969], [1.808, 9.426, 14.787], [0.665, 4.441, 17.202], [7.994, 8.091, 17.582], [8.169, 5.995, 19.026], [9.063, 6.574, 17.3], [3.797, 2.913, 17.073], [5.289, 10.402, 18.976], [0.126, 10.274, 11.46], [6.586, 4.247, 15.333], [10.389, 3.136, 14.901], [2.916, 7.821, 13.342], [7.857, 3.03, 19.217], [2.322, 2.928, 15.826], [3.601, 9.211, 16.09], [4.245, 8.972, 14.146], [1.0, 1.284, 19.119], [10.4, 8.239, 13.242], [10.199, 7.572, 15.918], [7.938, 3.94, 10.469]]}, "structure_after_r2SCAN": {"cell_angstrom": [10.5, 10.5, 30.0], "elements": "O Si O Si O O O O O O Si O Si O O O O Si O Si O O O Si O O Si O O O O Si Si Si O O Si O Si O O O O O O O Si Si Si O Si O Si Si O Si O O O O Si O Si Si O O O O O O Si O O Hf O O Hf Hf Hf Hf O Hf O O Hf O Hf Hf Hf Hf O Hf O O O Hf O O Hf Hf O O O O O O O O O O O Hf Hf O O O O O Hf O Hf Hf O Hf Hf O O O Hf O O O O O O O Hf O O O O O O O O O O Te Te O O O O Te Te O O Te O Te O O Te O Te O O O", "tags": "011100111010010010100100011001100000111000110001110100000111101111111011211212222112122221111221122112222122121211212221211211122221121111121211111111111111111111111111", "positions_angstrom": [[3.092, 1.121, 7.592], [0.428, 2.832, 16.239], [5.243, 6.066, 9.901], [6.717, 9.351, 11.098], [2.183, 6.984, 5.8], [3.866, 6.94, 7.841], [1.768, 2.267, 9.538], [10.222, 7.436, 10.444], [2.297, 1.02, 11.843], [9.058, 6.115, 8.51], [1.699, 10.15, 11.19], [5.565, 9.463, 7.433], [1.804, 0.98, 8.557], [0.368, 4.95, 9.941], [3.583, 2.873, 5.778], [0.832, 9.074, 6.439], [6.549, 1.779, 9.574], [8.568, 6.41, 6.999], [1.961, 10.201, 9.564], [7.041, 9.083, 7.995], [3.903, 4.361, 8.074], [1.117, 8.737, 16.981], [1.005, 6.893, 8.112], [4.42, 4.039, 6.56], [9.868, 6.897, 6.11], [6.331, 7.898, 11.684], [8.811, 2.57, 14.046], [9.535, 0.22, 5.431], [8.294, 2.97, 8.06], [8.432, 3.835, 13.013], [5.591, 0.028, 11.266], [8.001, 0.454, 5.964], [0.483, 0.132, 6.166], [3.167, 1.306, 5.986], [6.786, 10.088, 5.226], [8.024, 4.979, 6.376], [1.645, 5.027, 10.956], [6.314, 2.574, 12.052], [5.633, 1.618, 10.904], [7.524, 7.674, 7.241], [7.779, 2.079, 5.785], [0.487, 0.898, 7.612], [7.042, 9.002, 9.56], [5.253, 6.26, 18.707], [7.997, 10.326, 7.493], [5.934, 3.531, 6.767], [3.774, 6.914, 6.196], [8.002, 2.517, 9.574], [2.625, 2.296, 10.925], [2.477, 8.868, 11.795], [7.532, 3.424, 6.709], [4.111, 6.709, 12.239], [3.947, 5.738, 8.948], [5.308, 9.598, 5.836], [4.627, 8.132, 5.485], [0.841, 7.464, 6.588], [4.285, 0.281, 5.419], [9.027, 1.518, 10.344], [6.254, 4.56, 16.925], [2.532, 9.501, 18.811], [9.236, 0.533, 11.646], [4.343, 5.45, 5.732], [10.454, 6.354, 9.224], [5.505, 6.505, 11.47], [4.194, 2.245, 10.588], [1.081, 5.916, 12.221], [2.195, 3.681, 11.622], [2.743, 5.729, 10.019], [9.198, 1.339, 13.038], [1.712, 0.873, 5.354], [7.243, 3.925, 11.917], [8.077, 9.9, 11.747], [3.415, 2.81, 22.53], [6.159, 8.379, 18.785], [10.087, 7.996, 20.575], [8.615, 8.057, 24.484], [1.098, 8.123, 19.111], [9.912, 2.806, 24.112], [2.001, 8.058, 23.012], [4.664, 2.806, 24.114], [6.136, 9.806, 22.722], [4.51, 6.137, 16.73], [10.235, 9.753, 18.827], [8.664, 6.305, 22.527], [8.858, 9.718, 20.388], [8.615, 1.059, 24.484], [9.912, 6.305, 24.112], [9.913, 9.805, 24.113], [7.249, 1.056, 23.009], [1.06, 4.625, 18.991], [4.798, 4.574, 20.563], [3.605, 2.811, 20.428], [7.592, 2.361, 15.056], [8.664, 9.805, 22.527], [3.366, 8.059, 24.488], [6.296, 4.423, 19.151], [9.973, 0.982, 20.49], [3.366, 4.563, 24.488], [2.0, 4.559, 23.013], [3.712, 6.352, 20.4], [2.916, 7.203, 15.973], [0.556, 4.556, 24.535], [3.366, 1.059, 24.487], [8.616, 4.558, 24.485], [0.887, 6.308, 22.724], [4.803, 8.11, 20.369], [8.666, 2.806, 22.526], [5.809, 8.055, 24.532], [-0.093, 1.486, 17.04], [6.137, 2.806, 22.724], [10.096, 4.768, 20.472], [4.663, 9.805, 24.114], [3.662, 9.882, 20.396], [7.485, 7.986, 20.649], [5.808, 1.056, 24.535], [7.507, 9.974, 18.918], [0.886, 2.806, 22.725], [0.887, 9.808, 22.724], [7.25, 4.556, 23.009], [7.564, 1.059, 20.949], [1.999, 1.058, 23.013], [8.883, 6.352, 20.443], [0.035, 2.84, 19.226], [7.249, 8.057, 23.009], [6.299, 1.126, 19.383], [2.268, 4.519, 20.812], [5.062, 2.743, 18.793], [3.415, 9.808, 22.529], [4.663, 6.306, 24.113], [6.136, 6.306, 22.722], [3.415, 6.309, 22.528], [2.468, 2.998, 18.688], [2.322, 6.365, 18.895], [0.558, 8.057, 24.536], [4.973, 8.217, 16.99], [4.857, 1.138, 20.782], [8.952, 2.888, 20.47], [3.421, 4.509, 16.97], [7.506, 4.548, 20.905], [0.558, 1.056, 24.536], [2.28, 8.051, 20.888], [5.808, 4.555, 24.534], [10.21, 6.532, 18.412], [2.327, 1.086, 20.828], [4.761, 2.852, 15.252], [6.425, 5.309, 12.095], [5.172, 5.758, 14.938], [9.828, 6.758, 12.218], [-0.02, 8.976, 15.506], [1.651, 9.208, 14.584], [0.403, 4.213, 17.077], [7.755, 7.776, 17.362], [7.917, 5.661, 18.769], [8.789, 6.249, 17.069], [3.533, 2.648, 16.905], [5.053, 10.106, 18.792], [0.113, 10.246, 11.419], [6.194, 4.05, 15.066], [10.153, 2.999, 14.823], [2.858, 7.759, 13.346], [7.609, 2.754, 18.989], [1.984, 2.503, 15.794], [3.332, 9.033, 16.172], [4.141, 8.834, 14.255], [0.691, 1.025, 18.881], [10.264, 8.229, 13.139], [9.918, 7.168, 15.588], [7.887, 3.896, 10.433]]}, "run_times": ["melt and quench of 2 cells with the learned potential PET-MAD, 64 runs (168 atoms): 2,813 to 6,024 s each on 4 vCPUs (AMD EPYC, Intel Xeon).", "r²SCAN relaxation, 128 runs (168 atoms): 122 to 810 s each on 16 vCPUs (AMD EPYC, Intel Xeon).", "HSE06 single point, 4 runs (168 atoms): 427 to 714 s each on 16 vCPUs (AMD EPYC, Intel Xeon)."]}